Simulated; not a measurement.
{"formula": "YTaO4", "space_group": "P2/c", "property": "dielectric response", "method": {"name": "r²SCAN perturbation theory, at 0 K", "program": "dft", "known_error": "In our tests against measurements, in r²SCAN, electronic permittivities under 5, in transition metals' compounds, were typically 10% off (4 crystals), and static ones under 20 were 4% off (85, mostly measured at room temperature)."}, "notes": ["The indices and the reflectance, at normal incidence, hold well below the gap and above the vibrations, and the polarisability is by Clausius and Mossotti's relation. A single permittivity is a mean over directions, and the single index and the reflectance follow from the mean electronic permittivity. The principal indices are listed lowest first, and the birefringence is their spread.", "Tensors have x along a and y in the plane of a and b, and a Born tensor is that of the atom at its site's listed position, with a row for each direction of the field. An element's sites are numbered in the structure's order.", "The listed frequencies are harmonic, at Γ and transverse, with each degenerate set given once. Stability away from Γ wasn't calculated.", "The values leave out spin–orbit coupling.", "The remaining notes are on the crystal's structure and ground state.", "In a wide-gap oxide of Ti, V, Nb, Ta, Mo or W, the gap in r²SCAN is typically 0 to 15% below the measured edge of absorption, by our tests."], "values": {"static_permittivity": 15.8, "electronic_permittivity": 4.3, "ionic_permittivity": 11.5, "refractive_index": 2.07, "principal_refractive_indices": [2.042, 2.05, 2.129], "birefringence": 0.087, "reflectance_below_the_gap": 0.122, "electronic_polarisability_Å3_per_formula_unit": 9.21, "static_permittivity_tensor": [[19.4, 0, 3.4], [0, 13.4, 0], [3.4, 0, 14.5]], "electronic_permittivity_tensor": [[4.43, 0, 0.16], [0, 4.2, 0], [0.16, 0, 4.27]], "born_charges_e": [{"site": "Y", "mean": 4.16, "tensor": [[4.61, 0, 0.15], [0, 3.82, 0], [0.17, 0, 4.05]]}, {"site": "Ta", "mean": 5.51, "tensor": [[5.55, 0, 0.38], [0, 5.52, 0], [0.47, 0, 5.45]]}, {"site": "O1", "mean": -2.43, "tensor": [[-2.56, -1.05, -0.83], [-1.13, -2.58, -0.33], [-0.92, -0.31, -2.15]]}, {"site": "O2", "mean": -2.4, "tensor": [[-2.52, 0.07, 0.57], [0.01, -2.09, -0.53], [0.6, -0.52, -2.6]]}], "infrared_active_frequencies_cm-1": [159, 164, 181, 205, 267, 285, 304, 319, 383, 415, 531, 541, 610, 656, 797], "permittivity_that_each_adds": [1.44, 0.37, 0.36, 2.19, 1.09, 0.38, 1.92, 0.1, 1.07, 0.77, 0.79, 0.04, 0.35, 0.57, 0.05], "other_optical_frequencies_cm-1": [120, 120, 158, 167, 184, 210, 228, 281, 298, 349, 416, 422, 505, 507, 656, 665, 693, 815], "highest_polar_longitudinal_frequency_cm-1": 832}, "measured": ["Measured: highest zone-centre phonon 818 cm⁻¹ (M' (modified monoclinic), powder, Raman-active modes only, Raman spectroscopy)."], "structure": {"cell": {"a": 5.115, "b": 5.459, "c": 5.305, "beta": 96.47}, "sites": [["Y", "2e", 0, 0.2339, 0.25], ["Ta", "2f", 0.5, 0.6947, 0.25], ["O", "4g", 0.2513, 0.0841, 0.5994], ["O", "4g", 0.2683, 0.4367, 0.9925]], "relaxed_in": "r²SCAN", "starting_structure": "a measured one from the Crystallography Open Database"}, "ground_state": {"method": "r²SCAN", "program": "dft", "energy_above_hull_meV_per_atom": 0, "magnetic_order": "none"}, "notes_on_the_results": {"notes": ["Of the 11.5 that the ions add to the mean permittivity, 2.19 comes from the vibration at 205 cm⁻¹ (kinetic energy 83% O and 17% Y), 1.92 from that at 304 cm⁻¹ (82% O and 14% Ta) and 1.44 from that at 159 cm⁻¹ (52% O and 39% Y). The polar vibrations' mean frequency, weighted by what each adds and taken over inverse squares, is 244 cm⁻¹.", "The lowest optical vibration's kinetic energy is 79% Ta and 17% Y, and the highest one's 97% O.", "The structure's symmetry forbids piezoelectricity."]}, "run_times": {"this_property": ["r²SCAN DFPT Γ-point phonons, permittivity and Born charges with their ground state (12 atoms, 72 k-points, 288-point k-mesh for the field's response in a reduced basis): 3.5 min on 16 vCPUs (AMD EPYC)."]}}